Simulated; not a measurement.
{"formula": "CrCoP2", "space_group": "Pmn2_1", "property": "magnetocrystalline anisotropy and orbital moments", "method": {"name": "r²SCAN with spin–orbit coupling, in the projected form, by second variation, summed by tetrahedra, without the spins' canting", "program": "dft", "known_error": "On 20 ferromagnetic metals in our tests, given their measured structures and orders, it had the measured easy direction for 16 and the anisotropy constant within a factor of two for 10, but another order can reverse its sign. r²SCAN has no unique form for spins that can tilt. On 60 random magnets with small cells, in the DFT code but with smearing, older PAW data and coarser k-meshes, the spin–orbit part in its multicollinear form, which we trust less, differed from the projected form's by a median of 21%, and had the other sign for 6."}, "notes": ["The anisotropy field is 2K/M, the magnetic hardness is √(K/μ₀M²), and the bound on the energy product is for a coercivity as large as that field.", "The anisotropy is for 0 K, and includes the dipolar energy. We haven't tested the orbital moments against measurements.", "An element's sites are numbered as they come in the structure.", "The remaining notes are on the crystal's structure and ground state.", "r²SCAN puts the magnetic metals Cr, Fe and Co too low in energy beside many of their compounds, so one that has been made can seem unstable, most of all where that element is among its competing phases.", "r²SCAN can give a metal moments that are too large, or that the real one lacks, and can choose the wrong order."], "caution": "The crystal's structure or ground state is in some doubt; see the notes after the results.", "structure": {"cell": {"a": 3.321, "b": 5.146, "c": 5.78}, "sites": [["Cr", "2a", 0, 0.2431, 0], ["Co", "2a", 0, 0.751, 0.0967], ["P", "2a", 0, 0.0684, 0.3776], ["P", "2a", 0, 0.5487, 0.7211]], "relaxed_in": "r²SCAN", "starting_structure": "a calculated one from the Open Quantum Materials Database"}, "values": {"anisotropy_constant_MJ_per_m3": 0.21, "anisotropy_energy_meV_per_magnetic_atom": 0.066, "easy_axis": "a", "hard_axis": "b", "direction_is_clear_of_the_k_point_error": true, "anisotropy_field_T": 1.1, "magnetic_hardness_parameter": 1.01, "bound_on_the_energy_product_kJ_per_m3": 53, "spin_magnetisation_T": 0.51, "orbital_moments_μB": {"spins along a": {"Cr": 0.003, "Co": 0.012}, "spins along c": {"Cr": 0.002, "Co": 0.01}}}, "ground_state": {"method": "r²SCAN", "program": "dft", "energy_above_hull_meV_per_atom": 47, "magnetic_order": "ferromagnetic", "kind_of_order_is_decided_in_this_method": false}, "notes_on_the_results": {"notes": ["Spin–orbit coupling is added to the collinear state by second variation. In r²SCAN the spin moments within atomic spheres are Cr 1.99, Co 0.10, P1 −0.08, P2 −0.09 μB.", "The easiest direction is a. Spins along c cost 0.066 meV per magnetic atom more, and along b, the hardest, 0.106. The barrier between the first two is K = 0.215 MJ/m³, to within about 0.041 from the k-points and how they are summed.", "In meV per magnetic atom, the energy along c less that along a is made of +0.054 from spin–orbit coupling in second variation with smearing, +0.002 from removing the smearing and +0.010 from the dipolar fields between the atoms (without a sample's shape). Half the change in each element's spin–orbit energy is Cr +0.044, Co +0.010, P +0.000. That splits what two elements cause together equally between them, and would add up to the first part if second order were exact.", "Orbital moments are means over a site's atoms, projected on orthogonalised (Löwdin) atomic orbitals, in second variation, and positive where parallel to the atom's spin.", "The dipolar part is summed over the spin density of the run without spin–orbit coupling. It leaves out each atom's field on itself, taking an atom to be all the points that lie nearest to it. With touching spheres as the atoms, it would be +0.011 meV per magnetic atom, in place of +0.010.", "In its projected form, r²SCAN sees the spin density only along the direction that is being tested, so a tilt of the spins away from that direction has no exchange field. Symmetry lets the spins cant when they lie along some of these directions. The projected form leaves out the energy of that canting, which can exceed the whole anisotropy, and reverse its sign.", "The finest k-mesh has 3,456 points. The directions' energies are summed on it by tetrahedra, which have no smearing but converge more slowly with the k-mesh. The density, the spin and orbital moments and the elements' shares have a Gaussian smearing of 0.1 eV. The PAW data and the cutoff, of 561 eV, are the defaults of the DFT code.", "The remaining notes are on the crystal's structure and ground state.", "Another structure of this formula, one built by analogy with a form of MnCoP₂, in space group Pmc2_1, lies 14 meV per atom below the crystal.", "The magnetic order is undecided, since the lowest states are too close to rank with confidence."]}, "run_times": {"this_property": ["r²SCAN single point (8 atoms, 432 k-points, spin-polarised): 65 s on 4 vCPUs (Intel Xeon).", "NumPy and SciPy, dipolar sum over the spin density: 6 s on 4 vCPUs (Intel Xeon).", "r²SCAN single point with force-theorem magnetic anisotropy, continued from the converged state (8 atoms, 432 k-points, 3,456-point k-mesh for the non-self-consistent bands, spin-polarised): 6.8 min on 4 vCPUs (Intel Xeon).", "Together these used 32 vCPU-minutes."]}}